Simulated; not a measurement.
{"fragment": "O", "formula": "O", "face": "ZrSi₂(021)", "about": "Part of a network of reactions for the thermal atomic layer deposition of ZrSi2 on itself. The slab was cut from the crystal at rev-vdW-DF2's lattice (a = 3.698, b = 14.789, c = 3.674 Å), and is 8.9 Å thick, with its lowest 56% of atoms held and Si outermost. In rev-vdW-DF2 it had the lowest surface energy, by only 2.8%, of 36 endings of 9 low-index faces that aren't polar, each in its smallest cell, at chemical potentials midway between those of the film's equilibria with its two neighbouring solids. In rev-vdW-DF2's tests of this slab with Cl, CO and an adatom, a finer k-mesh than the energies' moved an energy of adsorption by up to 0.02 eV (1.3%), a wider cell (where the site was the same) by 0.03 eV (2.3%), and more held layers by 0.10 eV (7.1%), where the percentages are of those energies' mean size. By rev-vdW-DF2's static energies this ending would take up more Si even at the film's Si-poor limit, so a lone fragment here binds to a face that would probably be partly covered.", "method": "Plane-wave PAW DFT. rev-vdW-DF2 made the structures and vibrations, from starts that learned potentials proposed, and r²SCAN+rVV10, optB88-vdW and RPBE are single points on those structures. optB88-vdW is close kin to rev-vdW-DF2, so their agreement shows little, and RPBE has no dispersion, so it binds large fragments too weakly. A star marks what is adsorbed. Each fragment is alone in its cell on a clean face, where a film that grows is crowded and rough. Energies are electronic, with no zero-point energy unless they say so. The slab is Zr18Si36, with its lowest 30 atoms held, in a cell of 0.92 nm² by 22.5 Å, with a dipole correction. Its k-mesh is 2×2 shifted for structures and 3×3 for energies, which are extrapolated from a Gaussian smearing of 0.2 eV. Each energy had a search for lower electronic states. rev-vdW-DF2's also tested for a magnet, and the other methods have spin only where it found one. Free molecules and solids were relaxed in rev-vdW-DF2 too, in cells and meshes of their own, and each method has one cutoff for them and the slab. Atoms count as bonded within 1.22 times the sum of their covalent radii plus 0.1 Å, and hollows of different stacking aren't told apart. Wavenumbers are with the slab held still, so by the reduced mass the stretch of a bond to one of its atoms is too low, by up to about half where that atom is much the lighter.", "search": "The learned potential PET-MAD relaxed 32 starts, which were made by docking it at random sites. Another learned potential relaxed 48 more starts. DFT relaxed 2 of the proposed structures.", "known_errors": ["Against 9 binding energies of H, O and small molecules on Ru, Rh and Ir, derived from measurements, the mean absolute error was 0.33 eV (29% of the mean size) in rev-vdW-DF2, 0.49 (43%) in r²SCAN+rVV10, 0.33 (29%) in optB88-vdW and 0.29 (25%) in RPBE. In rev-vdW-DF2, all of them were too strong. RPBE's error is mostly that of NH₃ and two alkanes, which it binds too weakly or not at all. In rev-vdW-DF2, 7 differences between them of over 0.2 eV (0.61 on average) were 25% off, and 100% had the right sign. So rev-vdW-DF2 missed our pass mark (0.2 eV and 25%, with differences under 50% off and 85% right in sign). Trends between faces are barely tested. No measured case had a halogen, a precursor or a large ligand, or was on Mo or a compound.", "A random 75 early fragments were searched again, about three times as hard and from another seed. In rev-vdW-DF2 that found a state over 0.1 eV lower (3% of a mean formation energy) in 6 of them, by at most 0.8 eV. The larger ones among them had had about 50 to 65 starts on PET-MAD, where later ones have 112."], "formation_energy_eV": {"reaction": "H2O(g) → O* + H2(g)", "rev-vdW-DF2": -1.51, "r²SCAN+rVV10": -1.48, "optB88-vdW": -1.65, "RPBE": -1.07, "range": "0.58 eV, 41% of their mean size (0.17 eV without RPBE)", "signs": "agree"}, "in_rev-vdW-DF2": {"bonded": "O to 1 Si and 2 Zr", "bonds_to_the_slab_Å": {"O1–Si(s)": [1.71], "O1–Zr(s)": [2.24, 2.24]}, "bader_charge_e": -1.45, "work_function_eV": {"clean": 4.95, "with_it": 4.96}, "d_band_centre_of_the_bonded_atoms_when_clean_eV": 1.31, "largest_move_of_a_slab_atom_Å": 0.27, "wavenumbers_cm-1": "304 335 580", "poses_and_their_eV_above_it_on_the_structures_mesh": [["O to 1 Si and 2 Zr", 0.0], ["O to 1 Si and 1 Zr", 0.1]], "structure_Å": "O1 0.00 0.00 0.37; Zr(s) 1.28 1.23 -0.99; Zr(s) -0.65 -1.65 -0.99; Si(s) -1.40 0.94 0.11"}, "run_times": ["a search for a fragment's poses with the learned potential PET-MAD (55 atoms): 53 s on 16 vCPUs (AMD EPYC).", "relaxations with a learned potential, and not DFT (55 atoms): 5 s on one shared H100.", "rev-vdW-DF2 relaxation of a slab, 3 runs (54 to 55 atoms): 18 to 80 s each on 16 vCPUs (AMD EPYC, Intel Xeon).", "rev-vdW-DF2 single point on a slab, with a search for lower electronic states, 3 runs (54 to 55 atoms): 11 to 236 s each on 16 vCPUs (AMD EPYC, Intel Xeon).", "r²SCAN+rVV10 single point on a slab, with a search for lower electronic states, 2 runs (54 to 55 atoms): 40 to 172 s each on 16 vCPUs (AMD EPYC, Intel Xeon).", "optB88-vdW single point on a slab, with a search for lower electronic states, 2 runs (54 to 55 atoms): 26 to 50 s each on 16 vCPUs (AMD EPYC, Intel Xeon).", "RPBE single point on a slab, with a search for lower electronic states, 2 runs (54 to 55 atoms): 12 to 15 s each on 16 vCPUs (AMD EPYC).", "rev-vdW-DF2 force constants of an adsorbate by finite differences in the DFT code (55 atoms): 74 s on 16 vCPUs (Intel Xeon)."]}